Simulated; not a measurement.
{"formula": "RbCa(CO3)F", "space_group": "P-62m", "property": "large polarons", "method": {"name": "r²SCAN, by Fröhlich's model and Feynman's solution of it, from the band masses, the Born charges and the vibrations at Γ", "program": "dft", "known_error": "In our tests on six simple semiconductors and halides, the electrons' coupling lay within 20% of the value that follows from measurements in five (listed by Devreese, arXiv:cond-mat/0004497) and was half of it in CuCl (whose measured phonon we took from memory), and holes, edges of d or f bands and compounds of Pb, Bi or Po weren't tested."}, "notes": ["Masses are in electron masses, at the polar phonons' energy from each band edge, and α is the Fröhlich coupling. The model leaves out short-range forces, which can trap a carrier whatever its α.", "The remaining notes are on the crystal's structure and ground state.", "The gap in r²SCAN is typically 20 to 30% too narrow, by our tests."], "structure": {"cell": {"a": 9.163, "c": 4.433}, "sites": [["Rb", "3f", 0.2812, 0, 0], ["Ca", "3g", 0.6125, 0, 0.5], ["C", "1b", 0, 0, 0.5], ["C", "2d", "1/3", "2/3", 0.5], ["O", "3g", 0.8599, 0, 0.5], ["O", "6k", 0.2054, 0.516, 0.5], ["F", "3f", 0.6157, 0, 0]], "relaxed_in": "r²SCAN", "starting_structure": "a measured one from the Crystallography Open Database"}, "values": {"electron_frohlich_coupling": 4.49, "electron_polaron_binding_meV": 191, "electron_polaron_mass_m_e": 1.8, "hole_frohlich_coupling": 13.2, "hole_polaron_binding_meV": null, "hole_polaron_mass_m_e": null, "mean_longitudinal_polar_phonon_meV": 40}, "ground_state": {"method": "r²SCAN", "program": "dft", "energy_above_hull_meV_per_atom": 0, "magnetic_order": "none"}, "notes_on_the_results": {"notes": ["ε∞ is 2.34 and ε₀ is 7.43, and 1/ε∞ − 1/ε₀, as a mean over directions, is 0.292. The longitudinal polar modes that screen most lie between 14 and 184 meV. One mean stands for them only roughly.", "Electrons, at Γ: the conductivity mass is 0.60, and α uses ⟨√m⟩² = 0.60. Summed over the polar modes, α is 4.49, and with a mean phonon of 40 meV the length √(ħ/2mω) is 12.7 Å. The polaron is bound by 191 meV, and its mass is 1.8.", "Holes, at Γ: the conductivity mass is 4.4, and α uses ⟨√m⟩² = 5.1. Summed over the polar modes, α is 13.22, and with a mean phonon of 39 meV the length √(ħ/2mω) is 4.4 Å. The polaron is bound by 841 meV, and its mass is 4400. With the band's anisotropy, the coupling is taken to add to the polaron's mass as α = 15.79 would in a round band. By direction and band, the masses run from about 3.1 to 17 or more, so one mass stands for them only roughly. The polaron's binding and mass count as no value, since so strongly coupled a carrier may well trap itself and hop, which a large polaron's model doesn't describe. At 0.71 Å⁻¹ from this edge the band is still within 0.03 eV of it, where even the heaviest fitted mass would put it 0.11 eV away. So the band is flatter along that way than the model takes it to be, or has another valley there, and these carriers' values are rough."]}, "run_times": {"this_property": ["r²SCAN DFPT Γ-point phonons, permittivity and Born charges with their ground state (21 atoms, 45 k-points, further k-points of its own for the field's response): 40 s on 16 vCPUs (AMD EPYC).", "r²SCAN single point with band energies (21 atoms, 45 k-points, bands at 42 k-points): 12 s on 16 vCPUs (AMD EPYC).", "Together these used 14 vCPU-minutes."]}}